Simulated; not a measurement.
{"property": "migration barrier of a dopant or an impurity", "host": "BeO", "host_structure": "wurtzite", "guest": "Ca", "defect": "interstitial Ca", "charge": 2, "unpaired_electrons": 0, "choice_of_charge": "Only this charge was tried. It needn't be the stable one at a given Fermi level.", "definition": "The highest point of the lowest path that was found on which the guest can travel without end in at least one direction, counted from the defect's lowest form (a form is a relaxed local minimum), at a fixed charge and spin. As for diffusion in equilibrium, the path needn't pass through that form, though a guest that starts there has to get out of it first. The guest may take a host atom's site while that atom stays beside it (within 3.3 Å for the lowest form, unless the path has a lower one, and about 4.6 Å on the way, or 0.3 Å more in the larger cell). It leaves out the energy to form the defect, and any trapping at others.", "method": "Plane-wave PAW DFT in our DFT code, on the host's r²SCAN lattice, with the supercell fixed and all atoms free. Forms were relaxed from many starts and joined by climbing-image elastic bands, in r²SCAN at 420 eV, in 144 sites with one mean-value k-point. The search then went on from its low forms and hops in 432 sites with the Γ point. In all it took 164 relaxations and 152 bands in r²SCAN. r²SCAN's barrier is from single points on the deciding structures, at 520 eV with one mean-value k-point. HSE06's adds to each of those the change from r²SCAN to HSE06 in the 144-site cell, where both relaxed the forms and the bands. HSE06 had no search of its own. The barrier has no spin polarisation. Single points at 420 eV, with the searches' k-points, then tested the lowest form and the highest saddle against r²SCAN's triplet and, if that lay under 2.5 eV above, against a start with opposite spins. Warnings about magnetism can come from those. A charged cell has a uniform background, and no correction, which would nearly cancel in a barrier. There is no zero-point, thermal, spin–orbit or added dispersion term.", "known_errors": "Against measured barriers of interstitials, r²SCAN missed 13 in covalent semiconductors, mostly silicon, by 0.11 eV on average (at worst 0.75 too low); 5 of H, Li and He in TiO₂, SnO₂ and In₂O₃ by 0.42 eV on average (at worst 1.15 too low); and 10 loosely measured ones, most in nitrides, by 0.43 eV on average (at worst 1.15 too low). HSE06 did about as well. None was of a halogen or in HfO₂, ZrO₂ or Al₂O₃, and a measured barrier can include trapping or be along a harder direction. The search can miss a lower form or path. A second one, with other random starts and twice the effort, moved 3 of 97 barriers by over 0.1 eV. VASP, on the same structures, came within 0.02 eV of 18 r²SCAN barriers of closed-shell defects in hosts with a gap, on average, and 0.11 at worst.", "doubts": ["Some of these results are doubtful; see the notes after them."], "migration_barrier_eV": {"r2SCAN": 1.93, "HSE06": 1.98}, "r2SCAN_barrier_is_for_travel": "within the (0 0 1) plane", "directions": {"about": "These are r²SCAN's as relaxed, and those by extent count from form A. Directions and planes are in the conventional cell, and stand for their equivalents, which together may span more dimensions than one path does. All but the lowest had a lighter search, and so are upper bounds.", "r2SCAN_barriers_by_extent_of_travel_eV": {"within the (0 0 1) plane": 1.93, "in all three dimensions": 2.13}, "if_it_never_rests_on_a_host_site": {"r2SCAN_barrier_eV": 0.45, "from_a_form_whose_r2SCAN_energy_is_eV": 1.49, "which_is": "Ca between the sites. Nearest to the guest are 6 O at 2.05 to 2.18 Å and at least 6 Be at 2.40 Å."}}, "path": {"about": "Structures and energies here are r²SCAN's as relaxed, before the final single points, and energies count from form A. A letter stands for all of a form's copies by symmetry, and a hop may be taken either way. Up to five of the lowest forms are listed, with those on the path. Other atoms than those named may lie well off their sites.", "forms": {"A": {"r2SCAN_energy_eV": 0.0, "is": "Ca on a site of Be, with a displaced Be atom 3.7 Å from it. Nearest to the guest are 4 O at 2.05 to 2.09 Å."}, "B": {"r2SCAN_energy_eV": 0.27, "is": "Ca on a site of Be, with a displaced Be atom 3.0 Å from it. Nearest to the guest are 4 O at 2.04 to 2.09 Å."}, "C": {"r2SCAN_energy_eV": 0.34, "is": "Ca on a site of Be, with a displaced Be atom 2.9 Å from it. Nearest to the guest are 4 O at 2.05 to 2.08 Å."}, "D": {"r2SCAN_energy_eV": 0.83, "is": "Ca on a site of Be, with a displaced Be atom 2.9 Å from it. Nearest to the guest are 4 O at 2.02 to 2.09 Å."}, "E": {"r2SCAN_energy_eV": 0.97, "is": "Ca 0.4 Å from a site of Be, with a displaced Be atom 2.4 Å from it. Nearest to the guest are 4 O at 1.98 to 2.15 Å and 1 Be at 2.41 Å."}, "F": {"r2SCAN_energy_eV": 0.99, "is": "Ca 0.3 Å from a site of Be, with a displaced Be atom 3.4 Å from it. Nearest to the guest are 4 O at 1.97 to 2.15 Å."}, "G": {"r2SCAN_energy_eV": 1.01, "is": "Ca 0.4 Å from a site of Be, with a displaced Be atom 2.5 Å from it. Nearest to the guest are 4 O at 1.96 to 2.14 Å and 1 O at 2.39 Å."}, "H": {"r2SCAN_energy_eV": 1.52, "is": "Ca between the sites. Nearest to the guest are 6 O at 2.00 to 2.26 Å and 4 Be at 2.25 to 2.33 Å."}}, "hops": [{"hop": 1, "between": ["B", "A"], "largest_moves": "Be by 2.3 Å", "r2SCAN_energies_along_it_eV": [0.27, 0.38, 0.86, 1.34, 1.05, 0.51, 0.18, 0.0]}, {"hop": 2, "between": ["A", "F"], "largest_moves": "Be by 1.6 Å and Ca by 0.4 Å", "r2SCAN_energies_along_it_eV": [0.0, 0.19, 0.57, 0.83, 1.07, 1.04, 0.99]}, {"hop": 3, "between": ["D", "F"], "largest_moves": "Be by 1.7 Å", "r2SCAN_energies_along_it_eV": [0.83, 0.86, 1.01, 1.04, 1.08, 0.99]}, {"hop": 4, "between": ["E", "D"], "largest_moves": "Be by 0.8 Å and Be by 0.7 Å", "r2SCAN_energies_along_it_eV": [0.97, 0.99, 0.93, 0.88, 0.83]}, {"hop": 5, "between": ["H", "E"], "largest_moves": "Be by 1.6 Å, Ca by 1.4 Å and Be by 1.1 Å", "r2SCAN_energies_along_it_eV": [1.52, 1.93, 1.85, 1.85, 1.49, 1.05, 0.97], "is_the_highest": true}], "a_sequence_of_hops_that_repeats": [1, 2, 3, 4, 5, 5, 4, 3, 2, 1], "at_the_highest_saddle": "Nearest to the guest are 5 O at 1.92 to 2.18 Å and 5 Be at 2.18 to 2.37 Å.", "in_HSE06": "Its value is from another path than this one, which comes close in r²SCAN."}, "r2SCAN_as_relaxed_by_sites_in_the_supercell_eV": {"144": 1.63, "432": 1.93, "144, for the larger cell's form and saddle": 2.01}, "structures": {"about": "The cells are the host's r²SCAN ones. The atoms are those within 4.5 Å of the guest, in Å from it, as r²SCAN relaxed them. The saddle needn't lie beside the lowest form.", "space_group": "P6_3mc (186)", "conventional_cell_ang": [[2.69, 0.0, 0.0], [-1.345, 2.33, 0.0], [0.0, 0.0, 4.37]], "supercell_ang": [[0.0, 13.979, 0.0], [-12.106, 6.99, 0.0], [0.0, 0.0, 17.479]], "lowest_form": ["Ca 0.00 0.00 0.00", "O -1.65 -1.06 -0.60", "O 1.66 -1.05 -0.59", "O 0.01 -0.10 2.06", "O 0.04 1.96 -0.72", "O 0.00 -0.11 -2.58", "Be -1.42 2.34 0.07", "Be -0.01 1.47 -2.32", "Be 1.47 2.34 0.14", "Be 1.45 -0.95 -2.17", "Be -1.45 -0.95 -2.18", "Be 0.01 1.46 2.38", "Be -2.79 -0.16 0.05", "Be 2.80 -0.16 0.05", "Be -1.36 -0.90 2.35", "Be 1.38 -0.90 2.35", "Be -1.42 -2.50 0.05", "Be 1.43 -2.50 0.05", "O -2.64 1.45 -0.50", "O 2.67 1.46 -0.49", "O -1.31 2.23 1.68", "O 1.34 2.22 1.73", "O -2.68 -0.11 1.70", "O 2.70 -0.11 1.71", "O 0.01 -3.19 -0.49", "O -1.34 -2.42 1.71", "O 1.36 -2.42 1.71", "Be 0.19 3.46 -1.22", "Be -2.72 1.43 -2.16", "Be 2.72 1.44 -2.15", "Be -2.69 1.44 2.25", "O -1.39 2.25 -2.74", "O 1.38 2.22 -2.78", "Be 2.71 1.43 2.27", "O -2.72 -0.10 -2.71", "O 2.73 -0.09 -2.70", "Be 0.00 -3.22 -2.14", "O 1.36 -2.47 -2.70", "O -1.35 -2.48 -2.70", "Be 0.01 -3.20 2.25", "O -1.30 3.89 -0.53", "O 1.33 3.91 -0.31", "O -4.12 -0.89 -0.49", "O 0.01 1.49 3.98", "O 4.13 -0.89 -0.48", "O -1.37 -0.90 3.97", "O -2.74 -3.28 -0.48", "O 1.39 -0.90 3.97", "O 2.75 -3.27 -0.48", "Be 0.00 -0.15 -4.32", "Be 0.01 -0.11 4.45"], "highest_saddle": ["Ca 0.00 0.00 0.00", "O -0.09 -1.04 1.62", "O 1.37 -0.14 -1.54", "O -1.49 -0.15 -1.48", "O 1.27 1.34 1.06", "O -1.44 1.36 0.92", "Be -0.11 -1.03 -1.92", "Be 1.40 -0.20 1.81", "Be -1.55 1.52 -0.82", "Be 1.38 1.49 -1.18", "Be -1.55 -0.25 1.77", "O -0.08 2.13 -1.30", "Be -0.06 2.19 1.55", "O -0.08 -2.47 -1.35", "O 2.56 -0.94 0.93", "Be 2.67 -0.97 -0.76", "O -2.74 -0.95 0.94", "Be -2.81 -0.97 -0.74", "Be -0.08 -2.61 1.65", "Be 1.42 -0.12 -3.16", "Be -1.60 -0.08 -3.10", "Be 1.28 -3.27 -0.71", "O -0.08 -0.96 -3.46", "O 1.34 -0.16 3.34", "O 1.25 -3.28 0.94", "O -1.51 -0.15 3.31", "Be -1.43 -3.28 -0.71", "O -1.41 -3.28 0.94", "Be 2.62 2.16 1.50", "O 2.69 2.21 -1.33", "Be -0.11 2.20 -3.01", "O -0.08 3.69 0.93", "Be -0.07 3.74 -0.71", "O -2.83 2.20 -1.30", "O 2.61 -2.49 -1.27", "O -0.09 2.15 3.16", "Be -2.80 2.17 1.49", "Be -0.08 -1.00 3.70", "Be 2.60 -2.52 1.49", "O -2.76 -2.50 -1.27", "O 1.28 1.44 -3.49", "Be -2.77 -2.53 1.49", "O -1.45 1.43 -3.51", "Be -0.08 -2.71 -3.04", "O 3.97 -0.17 -1.27", "Be 1.28 1.41 3.75", "O -0.08 -2.63 3.28", "Be 3.97 -0.17 1.48", "Be -1.45 1.41 3.74", "O 3.95 1.38 0.92", "Be 4.00 1.38 -0.72", "O -4.12 -0.17 -1.26", "Be -4.13 -0.17 1.48", "O -4.12 1.38 0.93", "Be -4.16 1.38 -0.72"]}, "notes_on_the_results": {"doubts": ["r²SCAN's barrier changed by +0.30 eV from the smaller supercell to the larger, so it may not be converged in the cell's size."]}, "warnings_in_any_run_including_those_set_aside": {"cutoff_below_recommended": "The cutoff of 420 eV is below the recommended 500 eV.", "barrier_in_doubt": "The path is highest at an end point, so it has no barrier, to the accuracy of force_tolerance.", "neb_end_point": "The last end point is at least 0.364 eV higher than another geometry on the same side of the energy maximum, so the barrier from this end point is underestimated."}, "run_times": ["a first look at one charge, with several r²SCAN relaxations side by side, in our DFT code (145 atoms): 136 s on 16 vCPUs (AMD EPYC).", "a stretch of the search, which is many r²SCAN relaxations and elastic bands, in our DFT code, 5 runs (145 to 433 atoms): 3,172 to 6,214 s each on 16 vCPUs (AMD EPYC, Intel Xeon).", "r²SCAN single point, in our DFT code, 2 runs (145 atoms): 20 to 29 s each on 16 vCPUs (AMD EPYC, Intel Xeon).", "r²SCAN single point, at the higher cutoff and on the finer mesh, in our DFT code, 5 runs (433 atoms): 58 to 82 s each on 16 vCPUs (AMD EPYC).", "relaxations in r²SCAN and then in HSE06, in our DFT code (145 atoms): 85 s on 16 vCPUs (AMD EPYC).", "elastic bands in r²SCAN and then in HSE06, with their ends' relaxations, in our DFT code, 4 runs (145 atoms): 300 to 379 s each on 16 vCPUs (AMD EPYC).", "HSE06 single point, in our DFT code (145 atoms): 37 s on 16 vCPUs (AMD EPYC).", "r²SCAN single points that test a closed shell against spin-polarised states, in our DFT code, 3 runs (145 to 433 atoms): 63 to 147 s each on 16 vCPUs (AMD EPYC)."]}